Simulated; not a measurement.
{"formula": "Ca2Ir2O7", "space_group": "Fd-3m", "property": "Mössbauer parameters", "of": {"nucleus": "193Ir"}, "method": {"name": "r²SCAN", "program": "dft", "known_error": "These runs use the DFT code's usual PAW data, as the ground state did."}, "notes": ["The hyperfine field rests on the calculated magnetic order, leaves out its orbital and dipolar parts, which can be as large, and isn't given as a value. It has hardly been tested at this nucleus, and may be several times off.", "Spin–orbit coupling is left out, which can move the gradients at and beside Ir. In our tests it moved some heavy elements' by next to nothing, and Bi's in Bi₂Se₃ by over half.", "The gradients are those of the magnetic state, whose order, uneven filling of the orbitals or slight distortion can give a site a gradient or an asymmetry that the structure's symmetry forbids.", "A range runs over a site's atoms, which the magnetic state makes differ.", "The remaining notes are on the crystal's structure and ground state.", "Without a U, r²SCAN can turn an insulating oxide or halide with moments into a metal.", "r²SCAN can give a metal moments that are too large, or that the real one lacks, and can choose the wrong order."], "caution": "The crystal's structure or ground state is in some doubt; see the notes after the results.", "structure": {"origin_choice": 2, "cell": {"a": 10.189}, "sites": [["Ca", "16c", 0, 0, 0], ["Ir", "16d", 0.5, 0.5, 0.5], ["O", "8a", 0.125, 0.125, 0.125], ["O", "48f", 0.4279, 0.125, 0.125]], "relaxed_in": "r²SCAN", "starting_structure": "a calculated one from the Alexandria database"}, "values": {"sites": {"Ir": {"isomer_shift_mm_per_s": -0.24, "quadrupole_splitting_mm_per_s": {"from": -3.17, "to": -3.07}, "Vzz_1e21_V_per_m2": {"from": -20.5, "to": -19.9}, "asymmetry": 0.01, "Vzz_axis": "along ⟨111⟩", "contact_hyperfine_field_T": null}}}, "ground_state": {"method": "r²SCAN", "program": "dft", "energy_above_hull_meV_per_atom": 0, "magnetic_order": "ferromagnetic"}, "notes_on_the_results": {"notes": ["The parameters are for atoms at rest. Velocities are for the γ ray of 73 keV. The splitting has the sign of eQVzz, for the ground level's tabulated quadrupole moment Q of +751 mb (Stone, IAEA, INDC(NDS)-0833, 2021).", "At Ir the calculation gives a contact hyperfine field of +3.4 to +5.9 T, counted as positive along the crystal's net spin moment.", "By Löwdin's projections in the DFT code, Ir's d orbitals hold 6.80 electrons, and dxy + dx²−y² − (dxz + dyz)/2 − dz² is −0.28, with z along the axis of Vzz. These counts move charge from anions to cations, so they compare only between sites with like neighbours, and to about 0.03 electron. A positive imbalance makes Vzz more positive, but uneven p orbitals, which aren't counted, often outweigh it.", "The isomer shift is against Ir metal, from the density at the nucleus by a straight line that is fitted to the measured shifts of 7 sites. So few sites make the known error itself unsure, and five of them are complex ions, which we calculated in salts of our own choice.", "The remaining notes are on the crystal's structure and ground state.", "The moments vanish in a run with spin–orbit coupling, so the magnetic order that is given may exist only without it."]}, "run_times": {"this_property": ["r²SCAN single point with electric field gradients (22 atoms, 9×9×9 k-mesh, spin-polarised): 3.6 min on 16 vCPUs (Intel Xeon).", "r²SCAN single point with electric field gradients on a coarser k-mesh as a check (22 atoms, 7×7×7 k-mesh, spin-polarised): 2.6 min on 4 vCPUs (Intel Xeon).", "r²SCAN single point (22 atoms, 7×7×7 k-mesh, spin-polarised): 37 s on 16 vCPUs (AMD EPYC).", "Together these used 78 vCPU-minutes."]}}